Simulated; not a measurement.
{"formula": "MgVPt6", "space_group": "P4/mmm", "property": "altermagnetism and spin splitting", "method": {"name": "r²SCAN", "program": "dft", "known_error": "Its classing of a given order agreed with a second analysis for all 137 antiferromagnets in our tests, so it is as sure as the calculated order and structure."}, "notes": ["In the calculated order, spins are parallel out to 5.52 Å, and opposed in 1/3 of the V–V pairs at 7.81 Å and in half at 8.74 Å. The real crystal's pattern can be another.", "The values leave out spin–orbit coupling.", "The remaining notes are on the crystal's structure and ground state.", "r²SCAN can give a metal moments that are too large, or that the real one lacks, and can choose the wrong order."], "structure": {"cell": {"a": 3.906, "c": 7.817}, "sites": [["Mg", "1a", 0, 0, 0], ["V", "1b", 0, 0, 0.5], ["Pt", "1c", 0.5, 0.5, 0], ["Pt", "1d", 0.5, 0.5, 0.5], ["Pt", "4i", 0, 0.5, 0.2572]], "relaxed_in": "r²SCAN", "starting_structure": "a calculated one from the Alexandria database"}, "values": {"is_altermagnet": false, "largest_spin_moment_within_a_sphere_μB": 1.23}, "ground_state": {"method": "r²SCAN", "program": "dft", "energy_above_hull_meV_per_atom": 0, "magnetic_order": "antiferromagnetic"}, "notes_on_the_results": {"notes": ["It isn't an altermagnet, since a translation takes one spin's atoms to the other's, which makes the two spins' bands the same at every k-point. None of the orders that were searched is one."]}}